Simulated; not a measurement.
{"formula": "CaAu2Al", "space_group": "Pnma", "property": "orbital make-up of the electronic states", "method": {"name": "r²SCAN, with Löwdin's projections of the states", "program": "our DFT code", "known_error": "In our tests on 61 crystals, our DFT code and VASP agreed within 0.05 eV on a centre and 1 point on a share nine times in ten, but another choice of orbitals often changes a share by 10 to 60% of itself, and typically moves a centre by 0.1 eV, or by 0.3 for an early metal's d and 0.7 for a metal's p."}, "notes": ["Our DFT code projects the states on free atoms' orbitals, made orthogonal by Löwdin's method, and our own script averages over energy, so counts and shares are approximate.", "A shell's centre is the mean energy of the middle 80% of its filled states, over all its element's atoms, and its marks are the means around their 10% and 90% points. Its count includes its share of the bonds, so a formally empty shell has one too.", "Energies are from the Fermi level, and states are counted down to −12 eV, or −17 for Al 3p. A shell may have gaps between its marks, so its centre is a mean and needn't be a level. Weight in a distant band can pull a mark far out, and the centre too.", "Densities of states are of both spins, and are converged to about 5%, except beside narrow peaks and in dips. Those at the Fermi level are averaged over about 0.1 eV, so beside a steep edge they take in its tail.", "The rest of the states lies in shells that aren't named, such as most elements' outer s, or in no orbital, as between the atoms. Most metals' empty p shells aren't projected on, so their neighbours' counts and shares take in part of that weight.", "The empty d shell of Ca is projected on for the shares, and not for the counts.", "The d shell of Ca is wide enough to take in part of the neighbours' states, so its weight at the Fermi level can be too high.", "These states are calculated without spin–orbit coupling, which would split Au 5d."], "values": {"filled_shells": {"Au 5d": {"electrons_per_atom": 9.7, "centre_eV": -5.12, "lower_mark_eV": -6.4, "upper_mark_eV": -3.9}, "Al 3p": {"electrons_per_atom": 2.8, "centre_eV": -3.22, "lower_mark_eV": -6.8, "upper_mark_eV": -0.5}}, "states_at_the_fermi_level_per_eV_per_atom": 0.32, "mean_states_per_eV_per_atom_in_ranges_from_the_fermi_level": {"−1.5 to 0 eV": 0.34, "−0.3 to 0 eV": 0.27, "0 to 0.3 eV": 0.3, "0 to 1.5 eV": 0.38}, "shares_at_the_fermi_level_percent": {"Al 3p": 35, "Ca 3d": 24, "Au 5d": 9, "the rest": 32}, "states_at_the_fermi_level_per_eV_per_atom_of_its_element": {"Ca 3d": 0.3, "Au 5d": 0.056, "Al 3p": 0.45}}, "structure": {"cell": {"a": 7.534, "b": 7.088, "c": 6.123}, "sites": [["Ca", "4c", 0.0213, 0.25, 0.1553], ["Au", "8d", 0.1813, 0.0515, 0.5776], ["Al", "4c", 0.3723, 0.25, 0.8493]], "relaxed_in": "r²SCAN", "starting_structure": "a calculated one from the Open Quantum Materials Database"}, "ground_state": {"method": "r²SCAN", "program": "our DFT code", "energy_above_hull_meV_per_atom": 7, "magnetic_order": "none"}, "notes_on_the_results": {"notes": ["Within 1.5 eV of the Fermi level the density of states, per eV and atom and averaged over about 0.1 eV, is highest (0.46) at +0.55 eV. Within 1.5 eV of the Fermi level it is lowest (0.26) at −0.15 eV.", "The remaining notes are on the crystal's structure and ground state.", "The crystal lies 7 meV per atom above another structure of this formula, one from our own calculations in space group Pnma too but with its atoms arranged differently."]}, "run_times": {"this_property": ["Our DFT code, r²SCAN single point with density of states, 2 runs (16 atoms, 150 k-points, 990-point k-mesh for the density of states): 38 to 39 s each on 16 vCPUs (AMD EPYC).", "Of these, the runs added for the analysis of the shells (methods run: r²SCAN) used 10 vCPU-minutes.", "Of these, the runs added for the analysis of the Fermi level (methods run: r²SCAN) used 10 vCPU-minutes.", "A calculation may also rest on runs that weren't added for it."]}}